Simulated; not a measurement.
{"formula": "C14H19N3O3", "space_group": "P-1", "property": "effective masses", "method": {"name": "r²SCAN+rVV10 without spin–orbit coupling or phonons, as the bare bands' conductivity masses, averaged over each edge's carriers at 300 K", "program": "The DFT code and BoltzTraP2 26.3.1"}, "notes": ["A carrier's mass is the harmonic mean over directions.", "The distance to the next band is the least at one k-point, among the states within 0.1 eV of the edge.", "Values are capped at 50 mₑ. A heavier mass is only rough, and the interpolation's noise can make it far too light.", "Coordinates of k are in the reciprocal axes of the conventional cell.", "The remaining notes are on the crystal's structure and ground state.", "In a crystal of molecules, the gap in r²SCAN+rVV10 was typically 35 to 45% narrower than by G₀W₀ in our tests."], "values": {"electron_mass_mₑ": 6.9, "electron_masses_by_direction_mₑ": {"along a": 2.4, "at 15° from b": "over 50", "normal to the ab plane": "over 50"}, "electron_density_of_states_mass_mₑ": 7.9, "effective_density_of_conduction_states_at_300_K_per_cm3": 5.6e+20, "conduction_bottom_at": "zone-boundary point k = (0, 0.5, 0)", "distance_to_the_next_conduction_band_eV": 0.05, "hole_mass_mₑ": 12, "hole_masses_by_direction_mₑ": {"along [1−10]": 4.1, "at 9° from [110]": "over 50", "at 3° from the normal to the ab plane": "over 50"}, "hole_density_of_states_mass_mₑ": 12, "effective_density_of_valence_states_at_300_K_per_cm3": 9.9e+20, "valence_top_at": "zone-boundary point k = (0.5, 0, 0)", "distance_to_the_next_valence_band_eV": 0.1}, "structure": {"cell": {"a": 7.374, "b": 8.368, "c": 11.727, "alpha": 73.66, "beta": 85.03, "gamma": 73.99}, "sites": [["C", "2i", 0.0458, 0.305, 0.1571], ["C", "2i", 0.055, 0.4155, 0.2367], ["C", "2i", 0.1331, 0.8711, 0.6864], ["C", "2i", 0.1002, 0.8952, 0.8994], ["C", "2i", 0.1187, 0.8581, 0.3504], ["C", "2i", 0.1251, 0.7733, 0.8192], ["C", "2i", 0.271, 0.9651, 0.8978], ["C", "2i", 0.308, 0.6294, 0.853], ["C", "2i", 0.3127, 0.3641, 0.5721], ["C", "2i", 0.3236, 0.7811, 0.3778], ["C", "2i", 0.4076, 0.2085, 0.5469], ["C", "2i", 0.4193, 0.6279, 0.3506], ["C", "2i", 0.4494, 0.8179, 0.9321], ["C", "2i", 0.4802, 0.6982, 0.851], ["H", "2i", -0.0449, 0.6219, 0.936], ["H", "2i", -0.0273, 1.001, 0.8747], ["H", "2i", 0.0216, 0.6485, 0.2404], ["H", "2i", 0.077, 0.8216, 0.9903], ["H", "2i", 0.1747, 0.1994, 0.172], ["H", "2i", 0.1399, 0.0783, 0.3804], ["H", "2i", 0.1826, 0.7787, 0.6335], ["H", "2i", 0.2304, 0.952, 0.6726], ["H", "2i", 0.1655, 0.4233, 0.5494], ["H", "2i", 0.2457, 0.0472, 0.9585], ["H", "2i", 0.2893, 0.0489, 0.8095], ["H", "2i", 0.2888, 0.5518, 0.9435], ["H", "2i", 0.3298, 0.5445, 0.7946], ["H", "2i", 0.3364, 0.1432, 0.5047], ["H", "2i", 0.3467, 0.5622, 0.3094], ["H", "2i", 0.396, 0.411, 0.1213], ["H", "2i", 0.4288, 0.1304, 0.0707], ["H", "2i", 0.4359, 0.7432, 0.0244], ["H", "2i", 0.5103, 0.7673, 0.7599], ["O", "2i", 0.0115, 0.5833, 0.1826], ["O", "2i", 0.0219, 0.7756, 0.3218], ["O", "2i", 0.0997, 0.3569, 0.3412], ["N", "2i", 0.0503, 1.0198, 0.3576], ["N", "2i", 0.3981, 0.4444, 0.6251], ["N", "2i", 0.4116, 0.8653, 0.4268]], "relaxed_in": "r²SCAN+rVV10", "starting_structure": "a measured one from the Crystallography Open Database"}, "ground_state": {"method": "r²SCAN+rVV10", "program": "dft", "energy_above_hull_meV_per_atom": 152, "magnetic_order": "none"}, "notes_on_the_results": {"notes": ["Electrons, whose edge lies at the zone-boundary point k = (0, 0.5, 0): 2.42 mₑ along a, 54 at 15° from b and 4200 normal to the ab plane, with a harmonic mean of 6.95. Their density-of-states mass, with all bands and valleys, is 7.93 mₑ. At the edge's own wavevector, the next band lies 0.11 eV higher. Among the states within 0.1 eV of the edge, that vertical distance falls to about 0.05 eV.", "Holes, whose edge lies at the zone-boundary point k = (0.5, 0, 0): 4.12 mₑ along [1−10], 140 at 9° from [110] and 3100 at 3° from the normal to the ab plane, with a harmonic mean of 12.0. Their density-of-states mass, with all bands and valleys, is 11.6 mₑ. At the edge's own wavevector, the next band lies 0.25 eV lower. Among the states within 0.1 eV of the edge, that vertical distance falls to about 0.10 eV.", "The remaining notes are on the crystal's structure and ground state.", "Its volume ends 7% smaller than in the measured structure from which it began. The calculation leaves out thermal and zero-point expansion."], "on_the_method": {"known_error": "We have no test on crystals of molecules or on bands as narrow as its electrons' and holes', whose masses depend strongly on the functional, and whose real carriers often hop as small polarons."}}, "run_times": {"this_property": ["r²SCAN+rVV10 single point with band energies, 5 runs (78 atoms, 18 k-points): from 7 s (bands at 1 k-point) to 59 s (bands at 320 k-points) on 16 vCPUs, summing to 3.0 min.", "BoltzTraP2, band interpolation and Boltzmann transport (78 atoms, 6 bands, 304 irreducible k-points): 3 s on 4 vCPUs (AMD EPYC).", "Together these used 49 vCPU-minutes."]}}